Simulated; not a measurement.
{"formula": "HfPd5Zn4", "space_group": "P4/mmm", "property": "relaxed structure and formation energy", "method": {"name": "r²SCAN", "program": "dft", "known_error": "On alloys and other crystals with few anions or none in our tests, it missed measured formation enthalpies by 0.05 eV per atom and volumes by 1.5% on average. Its competing phases and elements may have used any of our builds. Put on one zero, their energies agreed within 0.13 meV per atom in nine of ten, but about one magnetic run in fifty ended in another state."}, "notes": ["A learned potential took the relaxation's first steps, and DFT finished it. No distortion of lower symmetry was looked for, except any that an order of spins or orbitals brings, so the crystal may be unstable against one.", "The values with spin–orbit coupling rest on a further run, with no atom moved. All the others leave it out.", "The hull is built from a list of measured and predicted phases of these elements, in the same method. Most of those were relaxed by a learned potential and then loosely by DFT, which in a few left the potential's cell as it was.", "In our tests the cohesive energies of 22 transition metals missed by 0.4 eV per atom on average, and a compound carries its elements' errors in proportion.", "The states at the Fermi level are averaged over about 0.1 eV.", "A label such as Pd1 counts that element's sites, in the structure's order.", "The formation energy is relative to hcp Hf, fcc Pd (ferromagnetic in r²SCAN, unlike the real metal; the moments lower that metal by about 10 meV per Pd atom) and hcp Zn.", "Our list of phases has no other structure of this formula, so none was compared."], "caution": "Some of these results are doubtful; see the notes after them.", "values": {"formation_energy_eV_per_atom": -0.598, "energy_above_hull_meV_per_atom": 39, "cohesive_energy_eV_per_atom": 3.87, "band_gap_eV": 0.0, "states_at_fermi_level_per_eV_per_atom": 0.41, "unenhanced_sommerfeld_coefficient_mJ_per_K2_per_mol_of_atoms": 0.96, "density_g_per_cm3": 10.98, "volume_Å3_per_atom": 14.7, "magnetic_order": "none", "formation_energy_with_spin_orbit_eV_per_atom": -0.596, "band_gap_with_spin_orbit_eV": 0.0, "states_at_fermi_level_with_spin_orbit_per_eV_per_atom": 0.4, "dimensions_of_bonding": 3, "is_polar": false, "nearest_neighbours_Å": {"Pd–Zn": 2.62, "Hf–Pd": 2.86}, "neighbours": {"Hf": "8 Pd at 2.86 Å and 4 Hf at 3.05 Å", "Pd1": "8 Zn at 2.62 Å and 6 Pd (2 at 2.99 and 4 at 3.05 Å)", "Pd2": "4 Zn at 2.65 Å, 4 Hf at 2.86 Å and 5 Pd at 3.05 Å", "Pd3": "8 Zn (4 at 2.62 and 4 at 2.63 Å) and 6 Pd (1 at 2.99 and 5 at 3.05 Å)", "Zn1": "8 Pd (4 at 2.63 and 4 at 2.65 Å) and 5 Zn (1 at 3.01 and 4 at 3.05 Å)", "Zn2": "8 Pd at 2.62 Å and 6 Zn (1 at 3.00, 1 at 3.01 and 4 at 3.05 Å)"}, "shortest_distances_of_other_pairs_Å": {"Hf–Zn": 3.42}, "lowest_mixture_of_other_formulas": [{"formula": "PdZn", "space_group": "P4/mmm", "share_of_atoms": 0.6, "formation_energy_eV_per_atom": -0.596, "structure_is_from": "the Materials Project"}, {"formula": "HfPd2Zn", "space_group": "Pmmn", "share_of_atoms": 0.4, "formation_energy_eV_per_atom": -0.699, "structure_is_from": "OQMD"}], "energy_above_that_mixture_meV_per_atom": 39}, "structure": {"cell": {"a": 3.046, "c": 15.85}, "sites": [["Hf", "1a", 0, 0, 0], ["Pd", "1d", 0.5, 0.5, 0.5], ["Pd", "2h", 0.5, 0.5, 0.1186], ["Pd", "2h", 0.5, 0.5, 0.3112], ["Zn", "2g", 0, 0, 0.2158], ["Zn", "2g", 0, 0, 0.4054]], "relaxed_in": "r²SCAN", "before_relaxation": {"source": "a calculated one from the Alexandria database", "space_group": "P4/mmm", "cell": {"a": 3.091, "c": 15.891}, "sites": [["Hf", "1a", 0, 0, 0], ["Pd", "1d", 0.5, 0.5, 0.5], ["Pd", "2h", 0.5, 0.5, 0.1167], ["Pd", "2h", 0.5, 0.5, 0.3104], ["Zn", "2g", 0, 0, 0.2145], ["Zn", "2g", 0, 0, 0.4051]]}}, "notes_on_the_results": {"notes": ["In a separate calculation of its elastic constants at 0 K, a strain lowered the structure's energy, so it came out mechanically unstable. These values are for it undistorted.", "No lower state came from starting with parallel or opposed spins."]}, "run_times": {"relaxation_and_ground_state": ["The learned potential PET-MAD, first guess at the structure, which DFT may not use (10 atoms): 12 s on 4 vCPUs (AMD EPYC).", "r²SCAN single point, 6 runs (10 atoms): from 12 s (256 k-points, light settings) to 21 s (576 k-points) on 4 vCPUs (AMD EPYC), summing to 1.8 min.", "r²SCAN single point, 4 runs (20 atoms, 128 k-points, spin-polarised, light settings): 14 to 27 s each on 16 vCPUs (AMD EPYC), summing to 82 s.", "r²SCAN relaxation, 2 runs (10 atoms, 5 steps): 9 s (288 k-points) and 19 s (576 k-points) on 16 vCPUs (AMD EPYC).", "r²SCAN single point with band energies (10 atoms, 324 k-points, bands at 162 k-points): 11 s on 16 vCPUs (AMD EPYC).", "r²SCAN single point with density of states (10 atoms, 162 k-points, 1,296-point k-mesh for the density of states): 24 s on 4 vCPUs (AMD EPYC).", "r²SCAN+SOC single point with density of states (10 atoms, 162 k-points, 1,296-point k-mesh for the density of states): 29 s on 16 vCPUs (AMD EPYC).", "Together these used 50 vCPU-minutes."]}}